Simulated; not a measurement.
{"formula": "Na2ZnCoF7", "space_group": "Imma", "property": "refractive index and optical absorption", "method": {"name": "r²SCAN+U by independent particles, moved to HSE06's gap, without excitons, local fields, phonons or spin–orbit coupling", "program": "dft", "known_error": "We have no test on magnets, and in our tests on 54 other crystals with direct gaps over 1.2 eV, it missed the refractive index measured below the gap by 3% on average."}, "notes": ["The onsets share the error of HSE06's gap. In our tests on 44 magnetic insulators of 3d metals, HSE06 missed the measured gap, mostly an edge of absorption, by 0.7 eV on average, and was usually too wide.", "The remaining notes are on the crystal's structure and ground state.", "In our tests on five chlorides and bromides, the gap in r²SCAN with a U was up to 1.5 eV too narrow. We have tested no fluoride, whose gap may be several eV too narrow.", "r²SCAN+U can choose the wrong magnetic order, or give one to a crystal that really has none."], "caution": "Some of these results are doubtful; see the notes after them.", "values": {"refractive_index_at_long_wavelengths": 1.5, "electronic_permittivity": 2.24, "refractive_index_at_589_nm": 1.53, "refractive_index_at_589_nm_by_polarisation": {"along a": 1.53, "along b": 1.54, "along c": 1.51}, "birefringence_at_long_wavelengths": 0.017, "birefringence_at_589_nm": 0.025, "abbe_number": 21, "onset_of_direct_absorption_at_1_per_μm_eV": 3.39, "onset_above_band_gap_eV": 0.02, "onset_of_direct_absorption_at_10_per_μm_eV": 4.09, "direct_absorption_at_589_nm_per_μm": 0, "efficiency_of_an_ideal_solar_cell_0.5_μm_thick_by_direct_absorption_percent": 1.7}, "structure": {"cell": {"a": 7.204, "b": 10.3, "c": 7.384}, "sites": [["Na", "4a", 0, 0, 0], ["Na", "4c", 0.25, 0.25, 0.25], ["Zn", "4d", 0.25, 0.25, 0.75], ["Co", "4b", 0, 0, 0.5], ["F", "4e", 0, 0.25, 0.8549], ["F", "8h", 0, 0.0898, 0.2715], ["F", "16j", 0.2002, 0.1157, 0.558]], "relaxed_in": "r²SCAN+U (U = 2.3 eV on Co)", "starting_structure": "a guess, made by putting other elements into another crystal's structure, and relaxing or resizing it with learned potentials"}, "ground_state": {"method": "r²SCAN+U", "program": "dft", "energy_above_hull_meV_per_atom": 11, "magnetic_order": "antiferromagnetic"}, "notes_on_the_results": {"notes": ["Every transition is moved up by 1.82 eV, which makes the least direct gap 3.38 eV, as in HSE06. That is also its band gap.", "The transition across r²SCAN+U's least direct gap is weak: its Kane energy 2|p|²/m is 0.05 eV, as a mean over polarisations (0.00 along a, 0.14 along b and 0.00 along c). No transition at that point up to 3.0 eV higher has a mean Kane energy of 1 eV.", "Some polarisation reaches 1 per μm at 3.38 eV, and at 3.46 eV all of them do, a spread of 0.09 eV. By axis, it is first reached at 3.44 eV along a, 3.38 eV along b and 3.46 eV along c.", "Up to 10 eV, the mean ε₂, smoothed by 0.1 eV, has 5 peaks, of which the lowest in energy and the most prominent are 0.52 at 3.7 eV, 0.82 at 4.2 eV, 1.2 at 5.6 eV and 1.2 at 7.8 eV.", "The shift exceeds the gap that it corrects, so the strength of the absorption near the edge is uncertain. Where that absorption is strong, the index is uncertain too, even at long wavelengths. In a magnet one shift for all transitions is crude, and those within an ion's own shell, which colour many such crystals, are missing."]}, "run_times": {"this_property": ["HSE06 single point with band energies (44 atoms, 18 k-points, bands at 6 k-points, spin-polarised): 94 s on 32 vCPUs (Intel Xeon).", "r²SCAN+U single point with independent-particle optics (44 atoms, 72 k-points, 36-point k-mesh for the optics, 334 bands, k·p interpolation between the k-points, spin-polarised): 3.9 min on 16 vCPUs (Intel Xeon).", "r²SCAN+U single point with independent-particle optics (44 atoms, 72 k-points, 1 k-point for the optics, 81 empty bands, spin-polarised): 2.5 min on 16 vCPUs (Intel Xeon).", "Together these used 2.6 vCPU-hours."]}}